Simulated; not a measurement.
{"formula": "BiFeO3", "space_group": "R3c", "property": "the elastic constants, and the bulk, shear and Young's moduli", "method": {"name": "small strains, starting from the crystal as relaxed in r²SCAN+D4", "program": "our DFT code", "run_in": "r²SCAN+D4", "as_run": ["Our DFT code strained the relaxed crystal, in r²SCAN+D4."], "by_quantity": ["bulk modulus: r²SCAN+D4, Hill's mean"], "in_general": "The cell is strained slightly along each independent direction, its atoms are relaxed, and the elastic constants are read from the stresses, in the ground state's own method and magnetic order. The moduli are Hill's means for a dense polycrystal at 0 K. They say how a perfect crystal gives at first, and nothing of when it yields or breaks. Our DFT code, VASP or ABINIT gives the forces and stresses, and our own scripts fit the constants to them. Outside our DFT code they also relax the atoms, and they correct VASP's stress for its cutoff."}, "notes": ["Our DFT code strained the relaxed crystal, in r²SCAN+D4."], "caution": "Some of these results are doubtful; see the notes after them.", "values": {"bulk_modulus_in_GPa": 116, "shear_modulus_in_GPa": 40, "Young's_modulus_in_GPa": 107}, "structure": {"cell": {"a": 5.564, "c": 13.786}, "sites": [["Bi", "6a", 0, 0, 0], ["Fe", "6a", 0, 0, 0.223], ["O", "18b", 0.1081, 0.3512, 0.2866]], "relaxed_in": "r²SCAN+D4", "starting_structure": "a measured one from the Crystallography Open Database"}, "notes_on_the_results": {"notes": ["Elastic constants in GPa (atoms relaxed under strains of about 1%, x along a and y in the plane of a and b): C₁₁ = 231, C₁₂ = 128, C₁₃ = 52.9, C₃₃ = 158, C₄₄ = 36.2, C₁₄ = 27.6.", "A polycrystal, by Hill's mean: bulk modulus 116 GPa, shear modulus 39.8 GPa, Young's modulus 107 GPa, Poisson's ratio 0.35. The crystal is so anisotropic that the mean is only a rough guide, since Reuss's and Voigt's bounds put the shear modulus between 29.0 and 50.6 GPa.", "A scan of these strained cells with the program dftd4 found no sharp step in D4."]}, "run_times": {"this_calculation": ["Our DFT code, r²SCAN+D4 relaxation in a fixed cell for the elastic constants, 5 runs (10 atoms, 196 k-points, spin-polarised): from 9 s (1 step) to 82 s (5 steps) on 16 vCPUs, summing to 3.5 min.", "dftd4, D4 dispersion coefficients under strain (10 atoms): 2 s on 4 vCPUs (AMD EPYC).", "Together these used 56 vCPU-minutes."]}}